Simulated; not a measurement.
{"formula": "HfPd6Au5", "space_group": "Cmmm", "property": "plasma frequency and Fermi velocity", "method": {"name": "r²SCAN", "program": "The DFT code and BoltzTraP2 26.3.1", "known_error": "In our tests on 28 metals, its plasma frequencies missed the measured ones by 13% in the median and were mostly too high, most of all in the magnets Fe and FeSn, at 1.7 and 2.6 times the measured."}, "notes": ["BoltzTraP2 interpolated the bands from 1224 irreducible k-points. The sums over the Fermi surface are at 300 K, without spin–orbit coupling. The plasma frequency is Drude's, unscreened. All electrons are taken to have one mean free path λ, which isn't calculated. Correlations that make electrons heavier are left out."], "structure": {"cell": {"a": 4.115, "b": 12.292, "c": 7.724}, "sites": [["Hf", "2a", 0, 0, 0], ["Pd", "4l", 0, 0.5, 0.2419], ["Pd", "8n", 0, 0.1642, 0.2469], ["Au", "2d", 0, 0, 0.5], ["Au", "4i", 0, 0.3332, 0], ["Au", "4j", 0, 0.3349, 0.5]], "relaxed_in": "r²SCAN", "starting_structure": "a calculated one from the Alexandria database"}, "values": {"plasma_frequency_eV": 4.76, "rms_fermi_velocity_1e5_m_per_s": 6.6, "resistivity_times_mean_free_path_1e-16_ohm_m2": 15.4, "lowest_plasma_frequency_eV": 4.66, "highest_plasma_frequency_eV": 4.87, "resistivity_times_mean_free_path_along_best_axis_1e-16_ohm_m2": 14.8, "resistivity_times_mean_free_path_along_worst_axis_1e-16_ohm_m2": 16.2}, "ground_state": {"method": "r²SCAN", "program": "dft", "energy_above_hull_meV_per_atom": 0, "magnetic_order": "none"}, "notes_on_the_results": {"notes": ["The plasma frequency is 4.87 eV along a, 4.74 along c and 4.66 along b, with a root mean square of 4.76. On their own k-mesh, these sums have 0.32 states per eV and atom at the Fermi level.", "The resistivity times λ is 14.8 × 10⁻¹⁶ Ω m² along c, 15.4 along a and 16.2 along b, with a harmonic mean of 15.4."]}, "run_times": {"this_property": ["r²SCAN single point with band energies, 8 runs (12 atoms, 240 k-points): from 12 s (bands at 81 k-points) to 35 s (bands at 320 k-points) on 16 vCPUs (AMD EPYC), summing to 2.9 min.", "BoltzTraP2, band interpolation and Boltzmann transport, 4 runs (12 atoms, 7 bands): from 6 s (81 irreducible k-points) to 12 s (1,224 irreducible k-points) on 4 vCPUs (Intel Xeon), summing to 34 s.", "Together these used 49 vCPU-minutes."]}}